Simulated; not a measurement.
{"formula": "Li4Cu3FeO8", "space_group": "R-3m", "property": "refractive index and optical absorption", "method": {"name": "r²SCAN+U by independent particles, moved to HSE06's gap, without excitons, local fields, phonons or spin–orbit coupling", "program": "dft", "known_error": "We have no test on magnets, and in our tests on 54 other crystals with direct gaps over 1.2 eV, it missed the refractive index measured below the gap by 3% on average."}, "notes": ["The onsets share the error of HSE06's gap. In our tests on 44 magnetic insulators of 3d metals, HSE06 missed the measured gap, mostly an edge of absorption, by 0.7 eV on average, and was usually too wide.", "The remaining notes are on the crystal's structure and ground state.", "r²SCAN+U can choose the wrong magnetic order, or give one to a crystal that really has none."], "caution": "Some of these results are doubtful; see the notes after them.", "structure": {"cell": {"a": 5.802, "c": 14.34}, "sites": [["Li", "3a", 0, 0, 0], ["Li", "9e", 0.5, 0, 0], ["Cu", "9d", 0.5, 0, 0.5], ["Fe", "3b", 0, 0, 0.5], ["O", "6c", 0, 0, 0.242], ["O", "18h", 0.1682, 0.8318, 0.5772]], "relaxed_in": "r²SCAN+U (U = 2.5 eV on Fe)", "starting_structure": "a calculated one from the Materials Project"}, "values": {"refractive_index_at_long_wavelengths": 2.47, "electronic_permittivity": 6.12, "refractive_index_at_589_nm": 2.83, "refractive_index_at_589_nm_by_polarisation": {"across c": 2.92, "along c": 2.63}, "birefringence_at_long_wavelengths": 0.205, "birefringence_at_589_nm": 0.289, "abbe_number": null, "onset_of_direct_absorption_at_1_per_μm_eV": 2.42, "onset_above_band_gap_eV": 0.34, "onset_of_direct_absorption_at_10_per_μm_eV": 2.81, "direct_absorption_at_589_nm_per_μm": 0, "efficiency_of_an_ideal_solar_cell_0.5_μm_thick_by_direct_absorption_percent": 12.2}, "ground_state": {"method": "r²SCAN+U", "program": "dft", "energy_above_hull_meV_per_atom": 27, "magnetic_order": "antiferromagnetic"}, "notes_on_the_results": {"notes": ["Every transition is moved up by 1.25 eV, which makes the least direct gap 2.20 eV, as in HSE06. The band gap in HSE06 is 2.08 eV, and without phonons nothing is absorbed between the two. The calculated cell, of 32 atoms, is nearly 8 copies of a smaller one, whose bands it folds together, so the least direct gap here may be an indirect gap of that smaller cell.", "The transition across r²SCAN+U's least direct gap is forbidden or nearly so: its Kane energy 2|p|²/m is under 0.01 eV. The first transition at that point whose mean Kane energy is 1 eV or more lies 1.21 eV higher.", "Some polarisation reaches 1 per μm at 2.36 eV, and at 2.53 eV all of them do, a spread of 0.17 eV. By axis, it is first reached at 2.36 eV across c and 2.53 eV along c.", "Up to 9 eV, the mean ε₂, smoothed by 0.1 eV, has peaks of 12 at 3.5 eV, 6.6 at 4.4 eV, 3.9 at 6.2 eV and 2.7 at 6.8 eV.", "The mean index rises by 0.4626 from 656 to 486 nm, for an Abbe number of 4.0, which doesn't count, since the crystal absorbs at or near those wavelengths.", "Sunlight (AM1.5G) offers 12.9 mA/cm² above the band gap of 2.08 eV, of which a film 500 nm thick on a mirror, with no reflection at its front, absorbs 7.5 by direct transitions. With only the radiative loss of a perfect absorber with that gap, a film's efficiency would be 12.2%. That is as uncertain as the absorption near the edge.", "The shift exceeds the gap that it corrects, so the strength of the absorption near the edge is uncertain. Where that absorption is strong, the index is uncertain too, even at long wavelengths. In a magnet one shift for all transitions is crude, and those within an ion's own shell, which colour many such crystals, are missing.", "The remaining notes are on the crystal's structure and ground state.", "The crystal has moments on Cu, which has no U, and in our tests on such compounds the gap in r²SCAN+U was typically a third of HSE06's."]}, "run_times": {"this_property": ["HSE06 single point with band energies (32 atoms, 36 k-points, bands at 2 k-points, spin-polarised): 2.5 min on 16 vCPUs (Intel Xeon).", "r²SCAN+U single point with independent-particle optics (32 atoms, 196 k-points, 215 bands, k·p interpolation between the k-points, spin-polarised): 51 s on 16 vCPUs (Intel Xeon).", "r²SCAN+U single point with independent-particle optics (32 atoms, 196 k-points, 1 k-point for the optics, 48 empty bands, spin-polarised): 85 s on 16 vCPUs (Intel Xeon).", "Together these used 76 vCPU-minutes."]}}